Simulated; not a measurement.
{"formula": "CaY5Te6", "space_group": "C2/m", "property": "optical response and colour of a metal", "method": {"name": "r²SCAN+rVV10", "program": "dft", "known_error": "In our tests on 21 metals, its reflectance near 633 nm missed the measured one by 4 percentage points in the median, but by 19 to 28 in copper, TiN and AuAl₂, and in an earlier test by 38 in VN."}, "notes": ["The spectrum is that of independent particles, without local fields or spin–orbit coupling. The free electrons' damping isn't calculated, but taken as 0.1 eV. The transitions between bands are smeared by 0.1 eV, and their lifetimes, which would smooth peaks and dips, are left out.", "A reflectance is a flat surface's at normal incidence, and the colour is that of its mirror reflection in daylight. They and ε are means over polarisations. The film is free-standing and has that mean ε, and the sunlight is AM1.5G. The sphere is far smaller than the wavelength, and a value for a range is a mean over photon energy. The dip is the lowest clear local minimum from 390 to 750 nm, and its place is only rough.", "The lowest plasmon is taken as the first energy at which ε₁ rises through zero with an ε₂ under 2, or under 5 if that zero is sharp. The strongest peak of energy loss can lie far higher. Over 8 eV ε₁ often grazes zero, so the plasmon can be many eV wide, and another zero could have counted. Its energy hasn't been tested against measurement."], "structure": {"cell": {"a": 7.538, "b": 13.114, "c": 7.533, "beta": 109.64}, "sites": [["Ca", "2a", 0, 0, 0], ["Y", "2d", 0, 0.5, 0.5], ["Y", "4g", 0, 0.3322, 0], ["Y", "4h", 0, 0.1651, 0.5], ["Te", "4i", 0.2514, 0, 0.7522], ["Te", "8j", 0.2489, 0.3332, 0.7481]], "relaxed_in": "r²SCAN+rVV10", "starting_structure": "a calculated one from the Alexandria database"}, "values": {"unscreened_plasma_energy_of_free_electrons_eV": 4.08, "least_unscreened_plasma_energy_over_polarisations_eV": 3.63, "polarisation_of_plasmon_and_onset": "in the direction in which the crystal conducts best", "lowest_plasmon_eV": 15.77, "interband_onset_eV": null, "reflectance_percent": {"450 nm": 12, "550 nm": 13, "633 nm": 31, "650 nm": 35}, "permittivity_at_633_nm": {"ε1": -0.76, "ε2": 2.5}, "dip_in_reflectance": {"wavelength_nm": 500, "reflectance_percent": 8}, "interband_ε2": {"0.5 eV": 36, "0.75 eV": 7.8, "1 eV": 3.4, "1.25 eV": 2.2, "1.5 eV": 1.9, "2 eV": 2.2, "3 eV": 1.6, "5 eV": 8.6}, "plasmonic_quality_−ε1/ε2_at_633_nm": 0.31, "colour_CIELAB": {"L*": 47, "a*": 24, "b*": 10, "C*": 26}, "sunlight_absorbed_by_an_opaque_piece_percent": 46, "daylight_through_a_10_nm_film_percent": 80, "width_of_hyperbolic_range_eV": 0.0, "absorption_of_a_small_sphere_in_water_um2_per_um3": {"400 to 700 nm": 20, "700 to 1350 nm": 24}, "mean_interband_ε2_from_800_to_2500_nm": 6.6}, "ground_state": {"method": "r²SCAN+rVV10", "program": "dft", "energy_above_hull_meV_per_atom": 35, "magnetic_order": "none"}, "notes_on_the_results": {"notes": ["The free electrons' plasma energy is 4.08 eV (4.5 at 51° from a, 4.1 along b and 3.6 at 31° from c). The plasmon is given for light polarised in the direction in which the crystal conducts best. That polarisation's ε₁ first rises through zero at 2.07 eV, but with an ε₂ of 2.4 that is too damped to count as a plasmon. With such a loss a zero counts only if its width is under a fifth of its energy, and this one's width is 0.94 eV. The lowest zero that is sharp, or has little loss, is the plasmon at 15.77 eV.", "Up to 8 eV, the mean ε₂ of the transitions between bands has a local peak of 9.7 at 5.8 eV. For light polarised in the direction in which the crystal conducts best, the ε₂ of the transitions between bands is already over 1 at 0.3 eV, the lowest energy that is looked at, so no onset is given. A clear window, in which it stays under 1 just above the plasmon, is looked for only where the plasmon lies under 5 eV.", "At 633 nm, depending on the polarisation, the reflectance runs from 29 to 31%, a contrast of 3 points by the unrounded values.", "Between 0.5 and 5 eV, a small sphere of it in water absorbs with its most prominent peak at 1.68 eV, where its cross-section for each volume is 77 μm² per μm³ and ε is −3.7 + 2.2i for the polarisation that absorbs most. The sphere's plasmon needs ε₁ near −3.5 and a small ε₂."]}, "run_times": {"this_property": ["r²SCAN+rVV10 single point with independent-particle optics (12 atoms, 192 k-points, 48-point k-mesh for the optics, 209 bands, k·p interpolation between the k-points): 95 s on 16 vCPUs (AMD EPYC)."]}}